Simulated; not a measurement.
{"formula": "Ca5AgGa4", "space_group": "P4/mmm", "property": "orbital make-up of the electronic states", "method": {"name": "r²SCAN, with Löwdin's projections of the states", "program": "our DFT code", "known_error": "In our tests on 61 crystals, our DFT code and VASP agreed within 0.05 eV on a centre and 1 point on a share nine times in ten, but another choice of orbitals often changes a share by 10 to 60% of itself, and typically moves a centre by 0.1 eV, or by 0.3 for an early metal's d and 0.7 for a metal's p."}, "notes": ["Our DFT code projects the states on free atoms' orbitals, made orthogonal by Löwdin's method, and our own script averages over energy, so counts and shares are approximate.", "A shell's centre is the mean energy of the middle 80% of its filled states, over all its element's atoms, and its marks are the means around their 10% and 90% points. Its count includes its share of the bonds, so a formally empty shell has one too.", "Energies are from the Fermi level, and states are counted down to −12 eV, or −17 for Ga 4s and Ga 4p. A shell may have gaps between its marks, so its centre is a mean and needn't be a level. Weight in a distant band can pull a mark far out, and the centre too.", "Densities of states are of both spins, and are converged to about 5%, except beside narrow peaks and in dips. Those at the Fermi level are averaged over about 0.1 eV, so beside a steep edge they take in its tail.", "The rest of the states lies in shells that aren't named, such as most elements' outer s, or in no orbital, as between the atoms. Most metals' empty p shells aren't projected on, so their neighbours' counts and shares take in part of that weight.", "The empty d shell of Ca is projected on for the shares, and not for the counts.", "The d shell of Ca is wide enough to take in part of the neighbours' states, so its weight at the Fermi level can be too high."], "structure": {"cell": {"a": 3.659, "c": 18.24}, "sites": [["Ca", "1a", 0, 0, 0], ["Ca", "2g", 0, 0, 0.1985], ["Ca", "2g", 0, 0, 0.3969], ["Ag", "1d", 0.5, 0.5, 0.5], ["Ga", "2h", 0.5, 0.5, 0.1012], ["Ga", "2h", 0.5, 0.5, 0.2969]], "relaxed_in": "r²SCAN", "starting_structure": "a calculated one from the Alexandria database"}, "values": {"filled_shells": {"Ag 4d": {"electrons_per_atom": 9.9, "centre_eV": -4.88, "lower_mark_eV": -5.1, "upper_mark_eV": -4.6}, "Ga 4s": {"electrons_per_atom": 1.6, "centre_eV": -5.86, "lower_mark_eV": -7.1, "upper_mark_eV": -3.0}, "Ga 4p": {"electrons_per_atom": 2.7, "centre_eV": -1.47, "lower_mark_eV": -4.1, "upper_mark_eV": -0.4}}, "states_at_the_fermi_level_per_eV_per_atom": 0.45, "mean_states_per_eV_per_atom_in_ranges_from_the_fermi_level": {"−1.5 to 0 eV": 0.55, "−0.3 to 0 eV": 0.45, "0 to 0.3 eV": 0.48, "0 to 1.5 eV": 0.46}, "shares_at_the_fermi_level_percent": {"Ga 4p": 44, "Ca 3d": 38, "Ga 4s": 3, "Ag 4d": 1, "the rest": 13}, "states_at_the_fermi_level_per_eV_per_atom_of_its_element": {"Ca 3d": 0.34, "Ag 4d": 0.027, "Ga 4s": 0.039, "Ga 4p": 0.5}}, "ground_state": {"method": "r²SCAN", "program": "our DFT code", "energy_above_hull_meV_per_atom": 49, "magnetic_order": "none"}, "notes_on_the_results": {"notes": ["Within 1.5 eV of the Fermi level the density of states, per eV and atom and averaged over about 0.1 eV, is highest (0.78) at the lower end of that range. Within 1.5 eV of the Fermi level it is lowest (0.42) at +0.60 eV."]}, "run_times": {"this_property": ["Our DFT code, r²SCAN single point with density of states, 2 runs (10 atoms, 300 k-points, 1,296-point k-mesh for the density of states): 22 to 29 s each on 16 vCPUs (AMD EPYC).", "Of these, the runs added for the analysis of the shells (methods run: r²SCAN) used 7.7 vCPU-minutes.", "Of these, the runs added for the analysis of the Fermi level (methods run: r²SCAN) used 5.9 vCPU-minutes.", "A calculation may also rest on runs that weren't added for it."]}}